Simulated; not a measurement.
{"what": "Modifying a surface, as before an etch: added HCl, on amorphous HfO₂ with 6.7 OH per nm²", "coverage": "6 HCl molecules in the cell, which is 5.0 per nm²", "series": "The coverage changes, through 1, 2, 4, 6 and 8 in the cell.", "method": "Plane-wave PAW DFT in our DFT code, with a smooth cutoff centred on 570 eV, a Γ-centred 2×2 mesh, a dipole correction, and Gaussian smearing of 0.02 eV, extrapolated to zero. Slabs and gases were relaxed in r²SCAN+rVV10. RPBE, rev-vdW-DF2 and HSE06 are single points on the r²SCAN+rVV10 structures and lattice, and of those only rev-vdW-DF2 has dispersion. The cell keeps the untreated lattice, so a modified layer can be strained. Energies have no zero-point, thermal or spin–orbit terms, and none is a barrier. Each slab's energy had a search for lower electronic states, spin-polarised ones included (a lighter one in HSE06). Each gas is the lowest of a few shapes, in each functional's own lowest spin, which needn't be the measured ground state.", "starting_surface": "Hf₂₈H₁₄O₆₃, over 119.5 Å². The slab was cut from a glass that the learned potential PET-MAD-S 1.6 quenched from the melt, and that r²SCAN+rVV10 relaxed to zero stress. Its lower part is held, and carries three split water molecules. That potential placed the water, and annealed the slab, and r²SCAN+rVV10 then chose among several forms. This is one patch of 1.2 nm² of one glass, whose sites differ from each other and from other patches'.", "search": "Basin hopping with short anneals, on the learned potentials PET-MAD-XS and PET-MAD-S (1.6), which have no spin, tried 11,761 structures, with the added atoms on the surface, in its bonds and beneath it. From the lowest, 400 more were tried on another learned potential. The lowest structures at a neighbouring coverage (after a further search) and with other added elements were also tried here, first on a learned potential. The surface's own atoms could move, but none was added or lost. A structure didn't count if a molecule had come off (but for a hydride that hydrogen bonds hold), if two like added atoms had bonded, if one lay among the held atoms, or if it stood over 6 Å above the starting top. DFT calculated 20 of them and relaxed 10, with PET-MAD-S choosing the optimiser's steps. The lowest in this cell needn't be the real surface's form, nor one that it can reach.", "known_errors": "This surface's values haven't been checked against measurements. On elemental metals, r²SCAN+rVV10 overbound 14 measured adatoms by a mean 12% of their bonds (0.41 eV), and RPBE erred by 5%. Against nine measured enthalpies of reactions among main-group gases, the bare electronic energies were off by a mean 2% (0.16 eV) in r²SCAN+rVV10, 8% in RPBE, 5% in rev-vdW-DF2 and 2% in HSE06. Against four of tungsten's fluorides, which also lack spin–orbit coupling, r²SCAN+rVV10 overbound by a mean 7% (0.9 eV). Removal energies haven't been checked against measurements, and aren't etch rates. They can jump by several eV between coverages, with how well the hole heals. Of about 1,600 whose remaining atoms another calculation also reached, a fifth were over 10% lower with the rest in its lowest known form. RPBE's removal energies can be far below the others'. In one test each on Si, TiN and HfO₂, relaxing the slabs in RPBE at its own volume raised them by 1, 5 and 19% (up to 0.65 eV), which closed under a fifth of that difference. A second search, twice as hard and from another seed, ended over 0.05 eV a cell above or below the first in 3 of 78 plain overlayers, and in 33 of 76 rebuilt layers. Those 33 differed by a median 3% of the mean reaction energy (0.04 eV), and four by over 10%. On the same structures and one k-point, VASP differed from our DFT code by a mean 0.7% in both 173 reaction energies (0.01 eV) and 100 removal energies (0.03 eV). Lower structures can still have been missed. A rebuilt layer's shift of levels depends on the structure that its search ended in, which all the methods share. In 76 such layers a second search moved it by a mean 22% (0.24 eV) in r²SCAN+rVV10, and by up to 2 eV, with a change of sign. It moved 78 plain overlayers' shifts by a mean 4%, and seven of those by 0.05 to 0.5 eV.", "lowest_structure_in_r²SCAN+rVV10": "Back bonds broken in the cell: 5 (4 of them to the starting surface's bridging OH, NHₓ or F). Added atoms that lie beneath a neighbour, other than H on N, O or a halogen: 0. Still whole: 0 of the 6 HCl. New bonds among the surface's own atoms: 4 Hf–O. Formed, and still on the surface: 4 H₂O (4 bonded to an atom of the surface).", "reaction_energies_eV (negative is downhill)": [{"reaction": "HCl(g) → HCl(surface, split or whole)", "mean_from_the_starting_surface": {"r²SCAN+rVV10": -1.3, "RPBE": -0.5, "rev-vdW-DF2": -1.1, "HSE06": -0.95}, "methods_on_its_sign": "they agree", "mean_from_4_to_6_in_the_cell": {"r²SCAN+rVV10": -0.92, "RPBE": -0.14, "rev-vdW-DF2": -0.74, "HSE06": -0.63}}], "taking_off_an_atom": {"about": "The energy to take one atom of the surface into the gas, alone or with ligands from within 5 Å. PET-MAD-S ranked up to 12 unlike atoms that have enough within that reach, mostly with only their own and the nearest others, and DFT relaxed what the easiest of those left behind. That had no further search, so each value is an upper bound on its reaction's energy in this cell. A lone atom was taken from a modified site. Bonds and moves are net changes, since a like atom can drop into the hole. Only these products were tried.", "from_this_surface": [{"leaves_as": "HfCl₄(g)", "its_unpaired_electrons_in_r²SCAN+rVV10": 0, "energy_eV": {"r²SCAN+rVV10": 5.19, "RPBE": 1.65, "rev-vdW-DF2": 4.39, "HSE06": 3.68}, "methods_on_the_sign": "they agree", "bonds_cut": {"Hf–O": 4, "Hf–Cl": 2}, "net_bonds_gained_by_the_rest": {"Hf–Cl": -1}, "its_ligands": "It had 3 of its 4 ligands, and took 1 from other atoms.", "atoms_tried": 4, "largest_move_of_the_rest_Å": 1.59}, {"leaves_as": "H₂O(g)", "its_unpaired_electrons_in_r²SCAN+rVV10": 0, "energy_eV": {"r²SCAN+rVV10": 0.91, "RPBE": 0.1, "rev-vdW-DF2": 0.73, "HSE06": 0.49}, "methods_on_the_sign": "they agree", "bonds_cut": {"Hf–O": 1}, "its_ligands": "It had 2 of its 2 ligands already.", "atoms_tried": 12, "largest_move_of_the_rest_Å": 0.64}]}, "the_modified_layer": {"about": "All in r²SCAN+rVV10, as means over each group. For the surface's own atoms, two numbers are the values before and after the modification. Bonds are judged by distance. A back bond joins two of the starting surface's atoms, other than H and terminal groups, and counts as broken once it's 25% longer or another atom has gone into it. ICOHP (more negative for a stronger covalent bond, and not a bond energy) and the bond order ICOBI come from our DFT code's own, still provisional projection, and compare only between bonds of the same elements. Bader's charges are left out where their basins are in doubt. Löwdin's depend on the projection, and show only trends.", "added_atoms": [{"atoms": "4 Cl, bonded to 1 Hf", "height_over_those_Å": 2.18, "Bader_charge_e": -0.71, "Löwdin_charge_e": -0.45, "Cl–Hf": {"length_Å": 2.71, "range_Å": [2.47, 3.0], "ICOHP_eV": -2.96, "ICOBI": 0.47}}, {"atoms": "2 Cl, bonded to 2 Hf", "height_over_those_Å": 1.61, "Bader_charge_e": -0.72, "Löwdin_charge_e": -0.39, "Cl–Hf": {"length_Å": 2.684, "range_Å": [2.65, 2.75], "ICOHP_eV": -2.78, "ICOBI": 0.41}}, {"atoms": "6 H, bonded to 1 O", "height_over_those_Å": 0.45, "Bader_charge_e": 0.62, "Löwdin_charge_e": 0.4, "H–O": {"length_Å": 0.982, "ICOHP_eV": -8.83, "ICOBI": 0.72}}], "lowest_and_highest_added_atom_over_the_starting_top_Å": [-2.93, 0.08], "mean_distance_to_the_nearest_like_added_atom_Å": {"H": 3.21, "Cl": 3.74}, "the_surface's_atoms": [{"atoms": "3 Hf, bonded to 1 Cl of the added atoms", "rise_Å": -0.05, "Bader_charge_e": [2.72, 2.7], "change_of_Löwdin_charge_e": -0.07, "back_bonds_an_atom": {"before": 7.0, "kept": 6.7, "broken": 0.3}, "kept_back_bonds": {"to": "O", "length_Å": [2.166, 2.159], "ICOHP_eV": [-4.23, -4.26], "ICOBI": [0.521, 0.51]}}, {"atoms": "1 Hf, bonded to 2 Cl of the added atoms", "rise_Å": -0.14, "Bader_charge_e": [2.74, 2.68], "change_of_Löwdin_charge_e": -0.12, "back_bonds_an_atom": {"before": 6.0, "kept": 4.0, "broken": 2.0, "new": {"O": 1.0}}, "kept_back_bonds": {"to": "O", "length_Å": [2.065, 2.074], "ICOHP_eV": [-5.49, -5.3], "ICOBI": [0.672, 0.66]}}, {"atoms": "1 Hf, bonded to 3 Cl of the added atoms", "rise_Å": 0.45, "Bader_charge_e": [2.74, 2.65], "change_of_Löwdin_charge_e": -0.18, "back_bonds_an_atom": {"before": 6.0, "kept": 4.0, "broken": 2.0}, "kept_back_bonds": {"to": "O", "length_Å": [2.133, 2.144], "ICOHP_eV": [-4.51, -4.37], "ICOBI": [0.549, 0.555]}}, {"atoms": "6 O, bonded to 1 H of the added atoms", "rise_Å": -0.08, "Bader_charge_e": [-1.31, -1.28], "change_of_Löwdin_charge_e": 0.09, "back_bonds_an_atom": {"before": 1.7, "kept": 1.0, "broken": 0.7, "new": {"Hf": 0.3}}, "kept_back_bonds": {"to": "Hf", "length_Å": [2.162, 2.273], "ICOHP_eV": [-4.55, -3.14], "ICOBI": [0.584, 0.356]}}], "broken_back_bonds_in_the_cell": 5}, "levels_eV": {"about": "The edges are the highest filled and lowest empty levels on the mesh, from the vacuum over the top face. The whole slab's are often states of its untreated back, so the upper half's take only levels with a third or more of their weight above about the starting slab's middle, and can jump by 1 eV or more as a level crosses that share. They are a thin slab's, which may be surface states, and aren't the bulk's ionisation energy or electron affinity.", "edges": {"r²SCAN+rVV10": {"before": {"whole_slab": [-5.67, -1.39], "upper_half": [-5.67, -1.39]}, "after": {"whole_slab": [-7.41, -3.05], "upper_half": [-7.62, -3.05]}}, "HSE06": {"before": {"whole_slab": [-6.37, -1.06], "upper_half": [-6.37, -1.06]}, "after": {"whole_slab": [-8.11, -2.62], "upper_half": [-8.11, -2.62]}}}, "rise_of_the_vacuum_level_over_the_held_atoms'_potential": {"r²SCAN+rVV10": 1.44, "RPBE": 1.43, "rev-vdW-DF2": 1.38, "HSE06": 1.45}}, "other_structures": {"others_that_r²SCAN+rVV10_relaxed_to_within_0.01_to_0.2_eV_a_cell": 0, "some_with_other_sites_or_bonds (which needn't be the next lowest)": [{"r²SCAN+rVV10_energy_above_this_one_eV_a_cell": 1.91, "added_atoms": "5 H bonded to 1 O; 3 Cl bonded to 1 Hf; 2 Cl held by hydrogen bonds alone; 1 Cl bonded to 1 H; 1 H bonded to 1 Cl. Broken bonds of the surface's own: 0."}]}, "structure": {"about": "Relaxed in r²SCAN+rVV10, in Cartesian Å, and without its 58 deepest atoms.", "cell": [[11.045, 0.0, 0.0], [-0.301, 10.819, 0.0], [0.0, 0.0, 32.0]], "added": ["Cl 2.51 4.83 15.08", "Cl 5.56 6.19 15.07", "H 0.96 6.17 14.20", "Cl 5.82 3.07 13.88", "Cl 9.55 8.91 13.70", "H 7.65 8.34 13.42", "Cl 0.27 2.48 13.28", "H 9.47 1.68 13.23", "Cl 3.01 10.57 13.18", "H 7.99 4.50 13.14", "H 0.77 9.07 12.82", "H 1.26 1.07 12.07"], "others": ["H 7.43 5.55 14.12", "H 8.04 1.39 13.89", "H 3.31 7.59 13.86", "H 6.37 7.47 13.83", "H 2.75 2.73 13.75", "H -0.11 7.29 13.74", "O 0.81 6.94 13.62", "O 8.06 5.44 13.37", "Hf 4.16 5.06 13.25", "O 6.81 7.92 13.07", "O 3.40 7.04 13.07", "O 8.54 1.41 13.06", "O 3.20 2.97 12.92", "H 5.68 10.03 12.91", "O 6.27 0.07 12.59", "Hf 4.76 1.62 11.94", "O 5.71 5.58 11.92", "O 0.94 8.80 11.90", "O 0.75 5.03 11.79", "Hf 1.84 6.77 11.60", "O 9.47 6.81 11.52", "O 3.14 5.18 11.51", "Hf 7.46 6.63 11.41", "Hf 7.87 0.29 11.25", "O 9.57 10.59 11.23", "Hf 1.88 3.40 11.18", "O 1.58 1.12 11.14", "H 5.52 5.15 11.03", "O 6.45 2.00 11.00", "O 7.90 8.73 10.88", "O 8.27 4.69 10.80", "Hf 10.03 8.63 10.75", "O 3.81 2.82 10.60", "Hf 2.33 9.99 10.58", "Hf 10.23 5.14 10.55", "O 4.38 0.20 10.54", "O 2.91 8.06 10.29", "O 8.80 1.79 10.18", "O -0.02 3.14 10.16", "O 0.40 6.92 9.99", "Hf 10.70 1.10 9.91", "O 0.45 9.89 9.71", "Hf 7.41 3.21 9.59", "O 5.75 4.40 9.59", "O 6.70 10.48 9.55", "O 6.80 6.86 9.49", "O 2.04 4.14 9.20"]}, "beyond_DFT": {"method": "The RPA is exact exchange and the random-phase approximation's correlation on PBEsol's orbitals, in our DFT code, as single points without spin on the r²SCAN+rVV10 structures, and rSE adds renormalised single excitations. The slabs have one shifted k-point, or 2×2 where that needed a large correction, and 10 Å or more of vacuum, and the response a cutoff of 200 eV, with our DFT code's own corrections for the mesh and that cutoff. A 2×2 mesh moved three such energies by at most 2%, and six with large corrections by 1 to 22% (about 0.02 eV at most). 400 eV moved three on Si(100) by about 1%. These values haven't been checked against measurements.", "k_mesh": "1×1", "reaction": "HCl(g) → HCl(surface, split or whole)", "mean_from_the_starting_surface_eV": {"RPA": -1.07, "RPA+rSE": -1.17}, "doubts": ["rSE may overbind on a metal with an empty d shell: against 13 measured adsorptions on TiO₂ it did so by a mean 29% (0.23 eV), where the plain RPA erred by 8%."]}, "run_times": ["r²SCAN+rVV10 relaxation of the starting surface in our DFT code, with other functionals' single points (105 atoms): 673 s on 16 vCPUs (AMD EPYC).", "r²SCAN+rVV10 relaxations of a gas in our DFT code, with other functionals' single points, 3 runs (2 to 5 atoms): 191 to 800 s each on 8 vCPUs (AMD EPYC).", "relaxations with the treatment undone, on the learned potential PET-MAD-S (1.6): 43 s on 16 vCPUs (AMD EPYC 9755).", "HSE06 single points in our DFT code, from r²SCAN+rVV10's states, 2 runs (105 to 117 atoms): 58 to 128 s each on one H200.", "basin hopping on the learned potentials PET-MAD-XS and PET-MAD-S (1.6), 4 runs (117 atoms): 3,620 to 5,317 s each on 16 vCPUs (AMD EPYC, Intel Xeon).", "random changes to structures, with no calculation, 2 runs: 8 to 9 s each on 4 vCPUs (AMD EPYC).", "relaxations with a learned potential, and not DFT, 4 runs (117 atoms): 2 to 37 s each on one shared H100.", "r²SCAN+rVV10 relaxations of a coverage's candidates in our DFT code, with other functionals' single points (117 atoms): 2,582 s on 16 vCPUs (AMD EPYC).", "r²SCAN+rVV10 relaxations of the surfaces that products leave behind, in our DFT code, with other functionals' single points (114 atoms): 1,616 s on 16 vCPUs (AMD EPYC).", "the RPA on PBEsol's orbitals, in our DFT code, 2 runs (105 to 117 atoms): 59 to 66 s each on one H200.", "the RPA on PBEsol's orbitals, in our DFT code (2 atoms): 12 s on one H100."]}